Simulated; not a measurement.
{"formula": "La3InO6", "space_group": "Cmc2_1", "property": "elastic stiffness", "method": {"name": "r²SCAN, from the stresses under strains of about 1% with the atoms relaxed, at 0 K", "program": "dft", "known_error": "In our tests of r²SCAN on semiconductors and insulators without moments, the bulk modulus was typically 6% from the measured one (167 crystals), and the shear modulus 4%, mostly too high (57)."}, "notes": ["The constants are the independent ones, in Voigt's notation, with x along a and y in the plane of a and b.", "The first three moduli are a polycrystal's, as Hill's means of Reuss's and Voigt's bounds, and they give the sound speeds and the Debye temperature. The hydrostatic bulk modulus is a single crystal's, in the limit of zero pressure. The minimum conductivity is Cahill's estimate of what vibrations alone would carry in the same solid fully disordered, at high temperature, and isn't the crystal's.", "An elastically stable crystal can still have unstable vibrations.", "The remaining notes are on the crystal's structure and ground state.", "The gap in r²SCAN is typically 20 to 30% too narrow, by our tests."], "structure": {"cell": {"a": 9.466, "b": 11.902, "c": 5.842}, "sites": [["La", "4a", 0, 0.1034, 0], ["La", "8b", 0.1958, 0.3934, 0.0432], ["In", "4a", 0, 0.314, 0.5678], ["O", "4a", 0, 0.2823, 0.2256], ["O", "4a", 0, 0.4681, 0.734], ["O", "8b", 0.1594, 0.0135, 0.2732], ["O", "8b", 0.1595, 0.2365, 0.7569]], "relaxed_in": "r²SCAN", "starting_structure": "a calculated one from the Alexandria database"}, "values": {"bulk_modulus_GPa": 119, "shear_modulus_GPa": 45.4, "young_modulus_GPa": 121, "poisson_ratio": 0.33, "elastically_stable": true, "elastic_constants_GPa": {"C11": 186, "C12": 74.5, "C13": 83.7, "C22": 187, "C23": 78.8, "C33": 233, "C44": 38.1, "C55": 37.1, "C66": 36.0}, "density_g_per_cm3": 6.33, "hydrostatic_bulk_modulus_GPa": 118, "bulk_modulus_bounds_GPa": [118, 120], "shear_modulus_bounds_GPa": [43.9, 46.8], "universal_anisotropy_index": 0.35, "bulk_over_shear_modulus": 2.63, "young_moduli_along_x_y_z_GPa": [143, 147, 182], "linear_compressibilities_along_x_y_z_per_TPa": [3.15, 3.21, 2.07], "longitudinal_sound_speed_km_per_s": 5.33, "transverse_sound_speed_km_per_s": 2.68, "mean_sound_speed_km_per_s": 3.0, "debye_temperature_K": 351, "minimum_lattice_thermal_conductivity_W_per_m_K": 0.92}, "ground_state": {"method": "r²SCAN", "program": "dft", "energy_above_hull_meV_per_atom": 29, "magnetic_order": "none"}, "run_times": {"this_property": ["r²SCAN relaxation in a fixed cell for the elastic constants, 7 runs (20 atoms, 54 k-points): from 19 s (3 steps) to 28 s (5 steps) on 16 vCPUs (AMD EPYC), summing to 2.9 min."]}}